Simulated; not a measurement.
{"title": "H₂O(g) → OH* + H*, at the two atoms of one dimer (bare Ga and bare As) on GaAs(001)-c(4×4)α", "sort": "dissociative adsorption", "process": "epitaxy on GaAs from the vapour, or its doping, pretreatment or contamination", "equation": "H₂O(g) → OH* + H*", "surface": "GaAs(001)-c(4×4)α: blocks of three Ga–As dimers on a whole layer of As. It is clean. The site is the two atoms of one dimer (Ga and As), which are bare. That dimer is the middle one of its block. In the equation, * marks a group on the surface.", "molecules": ["water"], "series": [{"series": "dissociative adsorption, as the face changes (reaction: H₂O(g) → OH* + H*; crystal: GaAs; cover of the other sites: none)", "what_changes": "the face", "here": "(001)-c(4×4)α, at the two atoms of one dimer (bare Ga and bare As)"}, {"series": "dissociative adsorption, as the reaction changes (crystal: GaAs; face: (001)-c(4×4)α; cover of the other sites: none; at the two atoms of one dimer (bare Ga and bare As))", "what_changes": "the reaction", "here": "H₂O(g) → OH* + H*"}], "method": {"slab": "The slab has 8 atomic layers, and was built at the bulk's r²SCAN+rVV10 lattice constants. Its lowest two layers are held, as is the underside's ending of H on three dangling bonds in four. The top's reconstruction and cover were chosen, and weren't tested against others. For this record DFT relaxed all but the 28 held atoms of the slab's 74 (Ga₂₇As₃₅H₁₂), in a periodic cell of 11.30 by 11.30 Å at 90° (1.28 nm²) that is 25 Å high.", "dft": "Plane-wave PAW DFT in our DFT code, with a cutoff of 540 eV (around which the plane waves fade out), a 2×2 mesh of k-points shifted from Γ by 0.5 and 0.5 of a step, Gaussian smearing of 0.02 eV and a dipole correction. Each gas is one molecule in a box, at the same cutoff. Structures were converged on r²SCAN+rVV10's own forces, to 0.03 eV/Å unless a doubt says otherwise, by our optimiser, in which a learned potential only chooses the next point. Each energy is then a single point with a search for lower electronic states, magnetic ones included. The values in HSE06-D3(BJ), rev-vdW-DF2 and RPBE are such single points on r²SCAN+rVV10's structures, and not those methods' own minima or saddles. RPBE has no dispersion term, so can put a state that dispersion binds, as it does a large adsorbed molecule, far too high.", "search": "Paths were searched with the potential PET-MAD (PET-MAD-S 1.6, learned from r²SCAN without spin), with D3(BJ) added. From 2 choices of reacting atoms it relaxed 97 poses with the bonds half made, tried to climb from 10 of them to saddles, and drove the bonds from 10 other starts, and found 13 paths, repeats included. The choices were of these sorts: OH goes to the Ga atom and H to the As atom; OH goes to the As atom and H to the Ga atom. 3 of the lowest paths were then tried in DFT. The record gives one that runs downhill from the gas if there is one, and otherwise the lowest, preferring those without side reactions. Each saddle has a negative curvature in DFT, and was followed down on both sides. A lower path, or another reaction altogether, may exist. Any barrier between the gas and the path's start wasn't searched for in DFT.", "zero_point_terms": "They are harmonic, from the vibrations of 9 atoms at and around the reacting bonds, with all the others held. Each is for r²SCAN+rVV10's own states, and needn't suit a method whose value is between others.", "warnings": "The optimiser's points go through the program's interface for dynamics, which can warn of a trajectory's energy whenever the search jumps to an unrelated structure. A real change of electronic state at a given structure shows against its single point, and is then listed as a doubt."}, "known_errors": ["This sort of step missed our check against measurements. Against 3 measured activation energies of hydrides' and HCl's sticking on Si(001) and Ge(001), with zero-point terms added and the lowest of our mechanisms for each, r²SCAN+rVV10 was off by 0.33 eV on average (98% of their mean size), and too low in each. On the same structures the error was 0.26 eV (77%) in HSE06-D3(BJ), 0.21 eV (62%) in rev-vdW-DF2, 0.19 eV (57%) in RPBE. An apparent activation energy of sticking is only a rough measure of the saddle's energy from the gas.", "In 94 random steps of this kind, a second search with two to four times the tries found a path more than 0.1 eV lower, or one with no barrier, in 6, where barriers averaged 1.0 eV. Six slower ones hadn't ended, and neither search can find a mechanism that wasn't among its routes.", "On our structures, mostly of non-metals, VASP's single points repeated 133 of r²SCAN+rVV10's barriers to 0.008 eV on average (1% of their mean size), and 159 reaction energies to 0.012 eV (1%). A finer k-mesh moved such values by under 0.01 eV on average (under 1%), and by 0.17 eV at most.", "Energies are electronic ones, extrapolated to no smearing, with no zero-point, thermal or entropy terms and no spin–orbit coupling. They hold for this slab and coverage, and the slab's size wasn't varied for this case."], "reacting_bonds": {"site_and_mechanism": "OH goes to the Ga atom and H to the As atom", "bonds_to_form": ["O75–Ga4", "H76–As6"], "bonds_to_break": ["O75–H76"]}, "outcome": "One saddle was found on the path.", "values": [{"quantity": "barrier", "definition": "The energy of the saddle less that of the adsorbed complex. The path itself starts 0.03 eV above the latter, and no barrier between those two was calculated.", "eV": {"r²SCAN+rVV10": 1.35, "HSE06-D3(BJ)": 1.42, "rev-vdW-DF2": 1.3, "RPBE": 1.38}, "agreement": "The slab's 3 methods with dispersion span 0.12 eV, or 9% of r²SCAN+rVV10's value.", "zero_point_term_to_add_eV": {"r²SCAN+rVV10": -0.16}}, {"quantity": "saddle's energy from the gas", "definition": "The energy of the saddle less that of the reactants apart. It's negative where the saddle lies below the gas's level.", "eV": {"r²SCAN+rVV10": 0.62, "HSE06-D3(BJ)": 0.75, "rev-vdW-DF2": 0.75, "RPBE": 1.12}, "agreement": "The slab's 3 methods with dispersion agree on the sign, and span 0.13 eV, or 21% of r²SCAN+rVV10's value. RPBE, without dispersion, has the same sign as r²SCAN+rVV10.", "zero_point_term_to_add_eV": {"r²SCAN+rVV10": -0.07}}, {"quantity": "reverse barrier", "definition": "The energy of the saddle less that of the path's end.", "eV": {"r²SCAN+rVV10": 0.95, "HSE06-D3(BJ)": 1.01, "rev-vdW-DF2": 0.87, "RPBE": 0.97}, "agreement": "The slab's 3 methods with dispersion span 0.14 eV, or 15% of r²SCAN+rVV10's value.", "zero_point_term_to_add_eV": {"r²SCAN+rVV10": -0.05}}, {"quantity": "adsorption energy", "definition": "The energy of the adsorbed complex less that of the reactants apart. It's negative where the gas binds, before it reacts. Only places near the reacting sites were searched.", "eV": {"r²SCAN+rVV10": -0.73, "HSE06-D3(BJ)": -0.68, "rev-vdW-DF2": -0.55, "RPBE": -0.26}, "agreement": "The slab's 3 methods with dispersion agree on the sign, and span 0.18 eV, or 25% of r²SCAN+rVV10's value. RPBE, without dispersion, has the same sign as r²SCAN+rVV10.", "zero_point_term_to_add_eV": {"r²SCAN+rVV10": 0.09}}, {"quantity": "reaction energy", "definition": "The energy of the path's end less that of the reactants apart. It's negative where the step releases energy. The product is the minimum in which this path ends, and may not be the lowest.", "eV": {"r²SCAN+rVV10": -0.33, "HSE06-D3(BJ)": -0.26, "rev-vdW-DF2": -0.12, "RPBE": 0.15}, "agreement": "The slab's 3 methods with dispersion agree on the sign, and span 0.21 eV, or 64% of r²SCAN+rVV10's value. RPBE, without dispersion, has the opposite sign to r²SCAN+rVV10.", "zero_point_term_to_add_eV": {"r²SCAN+rVV10": -0.03}}], "rate_constants": {"about": "log₁₀ of rates in s⁻¹ over one saddle at one site, by harmonic transition-state theory. Each takes its method's energies, and r²SCAN+rVV10's quantum vibrations of the atoms that the zero-point terms cover, with those under 50 cm⁻¹ raised to that. The spread is that of the methods with dispersion. It isn't the whole error, since tunnelling, other paths, anharmonic motion and the other atoms' entropy are left out. None is given where a barrier is too low for the theory, or from a molecule that the method binds by under 3kT. They haven't been checked against measurements, and aren't rates of growth or etching.", "tables": [{"of": "From the gas over the saddle. It's for a free site and an ideal gas at 1 Torr, and holds while adsorbed molecules mostly desorb again. None is given where they would mostly fill the site.", "rates": [{"celsius": 400, "log10_per_second": {"r²SCAN+rVV10": -1.7, "HSE06-D3(BJ)": -2.7, "rev-vdW-DF2": -2.7, "RPBE": -5.5}, "spread_in_decades": 1.0}, {"celsius": 550, "log10_per_second": {"r²SCAN+rVV10": -0.9, "HSE06-D3(BJ)": -1.7, "rev-vdW-DF2": -1.7, "RPBE": -4.0}, "spread_in_decades": 0.8}, {"celsius": 700, "log10_per_second": {"r²SCAN+rVV10": -0.3, "HSE06-D3(BJ)": -1.0, "rev-vdW-DF2": -1.0, "RPBE": -2.9}, "spread_in_decades": 0.7}]}, {"of": "From the adsorbed complex over the saddle. The molecule can desorb instead, so this doesn't rank gases by how readily they react.", "rates": [{"celsius": 400, "log10_per_second": {"r²SCAN+rVV10": 3.0, "HSE06-D3(BJ)": 2.5, "rev-vdW-DF2": 3.4, "RPBE": null}, "spread_in_decades": 0.9}, {"celsius": 550, "log10_per_second": {"r²SCAN+rVV10": 4.7, "HSE06-D3(BJ)": 4.2, "rev-vdW-DF2": 5.0, "RPBE": null}, "spread_in_decades": 0.8}, {"celsius": 700, "log10_per_second": {"r²SCAN+rVV10": 5.8, "HSE06-D3(BJ)": 5.4, "rev-vdW-DF2": 6.0, "RPBE": null}, "spread_in_decades": 0.6}]}, {"of": "Backwards from the path's end over the saddle.", "rates": [{"celsius": 400, "log10_per_second": {"r²SCAN+rVV10": 5.4, "HSE06-D3(BJ)": 4.9, "rev-vdW-DF2": 5.9, "RPBE": 5.2}, "spread_in_decades": 1.0}, {"celsius": 550, "log10_per_second": {"r²SCAN+rVV10": 6.6, "HSE06-D3(BJ)": 6.2, "rev-vdW-DF2": 7.1, "RPBE": 6.4}, "spread_in_decades": 0.9}, {"celsius": 700, "log10_per_second": {"r²SCAN+rVV10": 7.5, "HSE06-D3(BJ)": 7.2, "rev-vdW-DF2": 7.8, "RPBE": 7.3}, "spread_in_decades": 0.6}]}]}, "states": {"about": "All of these are r²SCAN+rVV10's, unless a key names another method. An atom's number is its place in the cell, and a bonded neighbour is any atom within about 1.3 times the sum of the covalent radii, which at a saddle can be a mere contact. Energies count from the surface before the step, with any arriving gas far away. An imaginary wavenumber is from DFT's curvature along a direction that the optimiser's model gave, so its size is a lower limit. Stiff vibrations are the harmonic ones above 1300 cm⁻¹, of the atoms around the reacting bonds alone. Bader's charges are left out where their basins were doubtful, and on a slab with covalent bonds between like atoms, where their signs can mislead. Löwdin's are on another scale, and are too positive by the electrons that their orbitals miss, as their mean shows. A slab's gap and edges are those of the whole thin slab at its k-points, surface states and underside included, so they aren't the material's own. Those points omit Γ, so they can overstate even the slab's gap, and serve only to compare states. Where a molecule has no bound empty level, its LUMO is a state of its box. The dipole is the whole cell's, and is positive where its positive end is on top.", "in_order": [{"state": "the surface before the step", "is": "a minimum", "bonded_neighbours_Å": {"Ga4": "As10 2.40, As11 2.40, As6 2.47", "As6": "Ga4 2.47, As12 2.50, As14 2.51"}, "loewdin_charges_e": {"Ga4": 0.25, "As6": 0.02, "mean of all atoms": 0.03}, "gap_eV": {"r²SCAN+rVV10": 1.15, "HSE06-D3(BJ)": 1.6}, "band_edges_from_the_vacuum_eV": {"r²SCAN+rVV10": {"highest_filled": -4.95, "lowest_empty": -3.79}, "HSE06-D3(BJ)": {"highest_filled": -5.14, "lowest_empty": -3.54}}, "dipole_e_Å": -0.17}, {"state": "the arriving gas", "is": "a molecule of H₂O", "lengths_Å": {"O75–H76": 0.96}, "stiff_vibrations_per_cm": [1642, 3812, 3915], "bonded_neighbours_Å": {"O75": "H76 0.96, H77 0.96", "H76": "O75 0.96"}, "loewdin_charges_e": {"O75": -0.73, "H76": 0.43, "mean of all atoms": 0.04}, "homo_lumo_gap_eV": {"r²SCAN+rVV10": 7.22, "HSE06-D3(BJ)": 7.97}}, {"state": "the adsorbed complex", "is": "a minimum off the path, the lowest that was found with the gas whole, which may lie at another site", "energy_eV": -0.73, "lengths_Å": {"O75–H76": 0.97, "O75–Ga4": 2.18, "H77–Ga4": 2.62}, "stiff_vibrations_per_cm": [1624, 3708, 3804], "bonded_neighbours_Å": {"Ga4": "O75 2.18, As10 2.42, As11 2.42, As6 2.49", "O75": "H76 0.97, H77 0.97, Ga4 2.18", "H76": "O75 0.97", "H77": "O75 0.97"}, "loewdin_charges_e": {"Ga4": 0.28, "O75": -0.6, "H76": 0.44, "H77": 0.45, "mean of all atoms": 0.03}, "gap_eV": {"r²SCAN+rVV10": 1.17, "HSE06-D3(BJ)": 1.61}, "dipole_e_Å": 0.15}, {"state": "the path's start", "is": "a minimum", "energy_eV": -0.7, "lengths_Å": {"O75–Ga4": 2.17, "H76–As6": 3.6, "O75–H76": 0.97}}, {"state": "the saddle", "is": "a saddle", "energy_eV": 0.62, "lengths_Å": {"O75–Ga4": 1.91, "H76–As6": 1.66, "O75–H76": 1.53}, "angles_deg": {"H76–O75–Ga4": 87, "O75–H76–As6": 126}, "imaginary_wavenumber_per_cm": 1014, "stiff_vibrations_per_cm": [1433, 3800], "bonded_neighbours_Å": {"Ga4": "O75 1.91, As11 2.41, As10 2.42, As6 2.48", "As6": "H76 1.66, As12 2.47, As14 2.47, Ga4 2.48", "O75": "H77 0.96, Ga4 1.91", "H76": "As6 1.66"}, "loewdin_charges_e": {"Ga4": 0.42, "As6": 0.03, "O75": -0.7, "H76": 0.19, "mean of all atoms": 0.03}, "gap_eV": {"r²SCAN+rVV10": 0.97, "HSE06-D3(BJ)": 1.42}, "dipole_e_Å": -0.08}, {"state": "the path's end", "is": "a minimum", "energy_eV": -0.33, "lengths_Å": {"O75–Ga4": 1.8, "H76–As6": 1.51, "O75–H76": 3.6}, "stiff_vibrations_per_cm": [2182, 3833], "bonded_neighbours_Å": {"Ga4": "O75 1.80, As10 2.44, As11 2.44, As6 2.59", "As6": "H76 1.51, As14 2.47, As12 2.47, Ga4 2.59", "O75": "H77 0.96, Ga4 1.80", "H76": "As6 1.51"}, "loewdin_charges_e": {"Ga4": 0.5, "As6": 0.22, "O75": -0.74, "H76": 0.07, "mean of all atoms": 0.03}, "gap_eV": {"r²SCAN+rVV10": 1.06, "HSE06-D3(BJ)": 1.51}, "dipole_e_Å": -0.24}]}, "structures": {"about": "Positions in Å of the reacting groups and the atoms that hold them, with the vacuum along +z. The slab is periodic in its plane, so two bonded atoms may be printed a cell apart. The minima and saddles are r²SCAN+rVV10's.", "the path's start": "Ga4 6.46 6.47 16.34; As6 8.20 8.19 16.77; As10 7.13 4.33 15.43; As11 4.32 7.14 15.43; As12 9.85 7.10 15.25; As14 7.09 9.85 15.26; O75 5.90 5.91 18.36; H76 6.68 5.73 18.92; H77 5.40 5.08 18.33", "the saddle": "Ga4 6.35 6.35 16.46; As6 8.10 8.10 16.43; As10 7.14 4.30 15.46; As11 4.30 7.14 15.46; As12 9.96 7.03 15.22; As14 7.03 9.97 15.23; O75 6.57 6.64 18.34; H76 7.68 7.63 17.96; H77 6.84 5.90 18.88", "the path's end": "Ga4 6.22 6.21 16.70; As6 8.04 8.05 16.46; As10 7.12 4.34 15.43; As11 4.34 7.13 15.44; As12 9.93 7.05 15.22; As14 7.05 9.93 15.22; O75 6.14 6.14 18.50; H76 8.63 8.63 17.73; H77 5.70 5.36 18.83"}, "run_times": ["relaxations with the learned potential PET-MAD and D3(BJ) (74 atoms): 33 s on 8 vCPUs (Intel Xeon).", "search for the step's paths with the learned potential PET-MAD and D3(BJ) (77 atoms): 955 s on 16 vCPUs (AMD EPYC).", "r²SCAN+rVV10 relaxation in our DFT code, with the learned potential PET-MAD choosing the steps, 3 runs (74 to 77 atoms): 101 to 255 s each on 16 vCPUs (AMD EPYC, Intel Xeon).", "r²SCAN+rVV10 single point in our DFT code, with a search for lower electronic states, 6 runs (74 to 77 atoms): 124 to 262 s each on 16 vCPUs (AMD EPYC, Intel Xeon, Intel Xeon 6975P-C, Intel Xeon Platinum 8488C).", "r²SCAN+rVV10 relaxation of a molecule in our DFT code, with the learned potential PET-MAD choosing the steps (3 atoms): 17 s on 8 vCPUs (AMD EPYC).", "r²SCAN+rVV10 single point of a molecule in our DFT code, with a search for lower electronic states (3 atoms): 13 s on 8 vCPUs (AMD EPYC).", "r²SCAN+rVV10 search for saddles and their ends in our DFT code, with the learned potential PET-MAD choosing the steps (77 atoms): 1,760 s on 16 vCPUs (Intel Xeon).", "rev-vdW-DF2 single point of a molecule in our DFT code, with a search for lower electronic states (3 atoms): 9 s on 8 vCPUs (AMD EPYC).", "RPBE single point of a molecule in our DFT code, with a search for lower electronic states (3 atoms): 5 s on 8 vCPUs (AMD EPYC).", "HSE06-D3(BJ) single point of a molecule in our DFT code, with a search for lower electronic states (3 atoms): 10 s on 8 vCPUs (AMD EPYC).", "rev-vdW-DF2 single point in our DFT code, with a search for lower electronic states (74 atoms): 171 s on 16 vCPUs (AMD EPYC).", "RPBE single point in our DFT code, with a search for lower electronic states (74 atoms): 108 s on 16 vCPUs (AMD EPYC).", "HSE06-D3(BJ) single point in our DFT code, with a search for lower electronic states (74 atoms): 24 s on one H100.", "rev-vdW-DF2 single points on 3 structures in our DFT code, with a search for lower electronic states (77 atoms): 641 s on 16 vCPUs (Intel Xeon).", "RPBE single points on 3 structures in our DFT code, with a search for lower electronic states (77 atoms): 396 s on 16 vCPUs (AMD EPYC).", "HSE06-D3(BJ) single points on 3 structures in our DFT code, with a search for lower electronic states (77 atoms): 71 s on one H100.", "r²SCAN+rVV10 force constants by finite differences in our DFT code, 4 runs (74 to 77 atoms): 666 to 2,235 s each on 16 vCPUs (AMD EPYC, Intel Xeon).", "r²SCAN+rVV10 force constants by finite differences in our DFT code (3 atoms): 33 s on 8 vCPUs (AMD EPYC)."]}